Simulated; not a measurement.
{"formula": "Co2FeGe", "space_group": "P4/mmm", "property": "orbital make-up of the electronic states", "method": {"name": "r²SCAN, with Löwdin's projections of the states", "program": "our DFT code", "known_error": "In our tests on 61 crystals, our DFT code and VASP agreed within 0.05 eV on a centre and 1 point on a share nine times in ten, but another choice of orbitals often changes a share by 10 to 60% of itself, and typically moves a centre by 0.1 eV, or by 0.3 for an early metal's d and 0.7 for a metal's p."}, "notes": ["Our DFT code projects the states on free atoms' orbitals, made orthogonal by Löwdin's method, and our own script averages over energy, so counts and shares are approximate.", "A shell's centre is the mean energy of the middle 80% of its filled states, over all its element's atoms, and its marks are the means around their 10% and 90% points. Its count includes its share of the bonds, so a formally empty shell has one too.", "Energies are from the Fermi level, and states are counted down to −12 eV, or −17 for Ge 4s and Ge 4p. A shell may have gaps between its marks, so its centre is a mean and needn't be a level. Weight in a distant band can pull a mark far out, and the centre too.", "Densities of states are of both spins, and are converged to about 5%, except beside narrow peaks and in dips. Those at the Fermi level are averaged over about 0.1 eV, so beside a steep edge they take in its tail.", "The rest of the states lies in shells that aren't named, such as most elements' outer s, or in no orbital, as between the atoms. Most metals' empty p shells aren't projected on, so their neighbours' counts and shares take in part of that weight.", "The remaining notes are on the crystal's structure and ground state.", "r²SCAN puts the magnetic metals Cr, Fe and Co too low in energy beside many of their compounds, so one that has been made can seem unstable, most of all where that element is among its competing phases.", "r²SCAN can give a metal moments that are too large, or that the real one lacks, and can choose the wrong order."], "structure": {"cell": {"a": 2.912, "c": 5.563}, "sites": [["Co", "2g", 0, 0, 0.2454], ["Fe", "1c", 0.5, 0.5, 0], ["Ge", "1d", 0.5, 0.5, 0.5]], "relaxed_in": "r²SCAN", "starting_structure": "a calculated one from the Open Quantum Materials Database"}, "values": {"filled_shells": {"Co 3d": {"electrons_per_atom": 7.9, "centre_eV": -2.63, "lower_mark_eV": -4.9, "upper_mark_eV": -1.1}, "Fe 3d": {"electrons_per_atom": 6.6, "centre_eV": -3.68, "lower_mark_eV": -5.5, "upper_mark_eV": -1.9}, "Ge 4s": {"electrons_per_atom": 1.5, "centre_eV": -9.86, "lower_mark_eV": -12.8, "upper_mark_eV": -3.5}, "Ge 4p": {"electrons_per_atom": 3.1, "centre_eV": -5.08, "lower_mark_eV": -9.1, "upper_mark_eV": -1.7}}, "states_at_the_fermi_level_per_eV_per_atom": 0.23, "mean_states_per_eV_per_atom_in_ranges_from_the_fermi_level": {"−1.5 to 0 eV": 0.73, "−0.3 to 0 eV": 0.23, "0 to 0.3 eV": 0.27, "0 to 1.5 eV": 0.94}, "shares_at_the_fermi_level_percent": {"Co 3d": 35, "Ge 4p": 18, "Fe 3d": 17, "Ge 4s": 8, "the rest": 22}, "states_at_the_fermi_level_per_eV_per_atom_of_its_element": {"Co 3d": 0.16, "Fe 3d": 0.16, "Ge 4s": 0.073, "Ge 4p": 0.16}}, "ground_state": {"method": "r²SCAN", "program": "our DFT code", "energy_above_hull_meV_per_atom": 115, "magnetic_order": "ferromagnetic"}, "notes_on_the_results": {"notes": ["Within 1.5 eV of the Fermi level the density of states, per eV and atom and averaged over about 0.1 eV, is highest (1.74) at +1.00 eV. Within 1.5 eV of the Fermi level it is lowest (0.22) at −0.05 eV.", "The remaining notes are on the crystal's structure and ground state.", "The crystal lies 115 meV per atom above another structure of this formula, one from the Materials Project in space group Fm-3m."]}, "run_times": {"this_property": ["Our DFT code, r²SCAN single point with density of states (4 atoms, 1,008 k-points, 5,808-point k-mesh for the density of states, spin-polarised): 74 s on 4 vCPUs (Intel Xeon)."]}}